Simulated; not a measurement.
{"formula": "C8H12N2O6", "space_group": "P2_1", "property": "orbital make-up of the electronic states", "method": {"name": "r²SCAN+rVV10, with Löwdin's projections of the states", "program": "our DFT code", "known_error": "In our tests on 61 crystals, our DFT code and VASP agreed within 0.05 eV on a centre and 1 point on a share nine times in ten, but another choice of orbitals often changes a share by 10 to 60% of itself, and typically moves a centre by 0.1 eV, or by 0.3 for an early metal's d and 0.7 for a metal's p."}, "notes": ["Our DFT code projects the states on free atoms' orbitals, made orthogonal by Löwdin's method, and our own script averages over energy, so counts and shares are approximate.", "A shell's centre is the mean energy of the middle 80% of its filled states, over all its element's atoms, and its marks are the means around their 10% and 90% points. Its count includes its share of the bonds, so a formally empty shell has one too.", "Energies are from the valence-band top, and states are counted down to −12 eV. A shell may have gaps between its marks, so its centre is a mean and needn't be a level. Weight in a distant band can pull a mark far out, and the centre too.", "The shares of the highest filled and the lowest empty state are means over any states that are degenerate with them. Those within 0.3 eV can differ, since a flatter band nearby can outweigh that state.", "The rest of the states lies in shells that aren't named, such as most elements' outer s, or in no orbital, as between the atoms.", "The remaining notes are on the crystal's structure and ground state.", "The gap in r²SCAN+rVV10 is typically 20 to 30% too narrow, by our tests."], "caution": "Some of these results are doubtful; see the notes after them.", "structure": {"cell": {"a": 7.595, "b": 7.097, "c": 9.305, "beta": 105.01}, "sites": [["C", "2a", -0.0003, 0, 0.2736], ["C", "2a", 0.0923, 0.1837, 0.2471], ["C", "2a", 0.1724, 0.5441, 0.6744], ["C", "2a", 0.2523, 0.0464, 0.6868], ["C", "2a", 0.2636, 0.6139, 0.2525], ["C", "2a", 0.2704, 0.1469, 0.2053], ["C", "2a", 0.429, 0.5689, 0.3435], ["C", "2a", 0.4655, 0.6239, 0.1196], ["H", "2a", 0.0418, 0.3273, 0.0623], ["H", "2a", 0.1762, 0.3788, 0.8851], ["H", "2a", 0.0943, 0.9227, 0.3632], ["H", "2a", 0.1243, 0.264, 0.3517], ["H", "2a", 0.1324, 0.6257, 0.2748], ["H", "2a", 0.1912, 0.1619, 0.6137], ["H", "2a", 0.1919, 0.6836, 0.0196], ["H", "2a", 0.1928, 0.039, 0.781], ["H", "2a", 0.228, 0.914, 0.6255], ["H", "2a", 0.483, 0.536, 0.7283], ["H", "2a", 0.4704, 0.5366, 0.4604], ["H", "2a", 0.4726, 0.1412, 0.9719], ["O", "2a", 0.0268, 0.7882, 0.8672], ["O", "2a", 0.0438, 0.3903, 0.8577], ["O", "2a", 0.1549, 0.6146, 0.5502], ["O", "2a", 0.2908, 0.2054, 0.0867], ["O", "2a", 0.3217, 0.5012, 0.7696], ["O", "2a", 0.3913, 0.054, 0.304], ["N", "2a", 0.2902, 0.6476, 0.1145], ["N", "2a", 0.4477, 0.0763, 0.7418]], "relaxed_in": "r²SCAN+rVV10", "starting_structure": "a measured one from the Crystallography Open Database"}, "values": {"filled_shells": {"C 2p": {"electrons_per_atom": 2.5, "centre_eV": -5.36, "lower_mark_eV": -9.5, "upper_mark_eV": -1.0}, "H 1s": {"electrons_per_atom": 0.6, "centre_eV": -6.23, "lower_mark_eV": -9.9, "upper_mark_eV": -2.8}, "O 2p": {"electrons_per_atom": 4.7, "centre_eV": -3.45, "lower_mark_eV": -7.9, "upper_mark_eV": -0.6}, "N 2p": {"electrons_per_atom": 3.2, "centre_eV": -5.92, "lower_mark_eV": -10.3, "upper_mark_eV": -1.8}}, "shares_within_0.3_eV_of_the_valence_band_top_percent": {"O 2p": 83, "C 2p": 13, "the rest": 4}, "shares_within_0.3_eV_of_the_conduction_band_bottom_percent": {"C 2p": 53, "N 2p": 24, "O 2p": 10, "H 1s": 5, "the rest": 8}, "shares_of_the_highest_filled_state_percent": {"O 2p": 78, "C 2p": 17, "N 2p": 1, "the rest": 4}, "shares_of_the_lowest_empty_state_percent": {"C 2p": 53, "N 2p": 22, "O 2p": 9, "H 1s": 7, "the rest": 9}}, "ground_state": {"method": "r²SCAN+rVV10", "program": "our DFT code", "energy_above_hull_meV_per_atom": 194, "magnetic_order": "none"}, "notes_on_the_results": {"notes": ["What a shell has below the lowest energy that is counted, as in the 2s bands of N, O and F, is left out, so its count can be short. That limit may run through a band here, so the marks and centres of N 2p may depend on it.", "The remaining notes are on the crystal's structure and ground state.", "Its volume ends 8% smaller and its cell's b ends 6% shorter than in the measured structure from which it began. The calculation leaves out thermal and zero-point expansion."]}, "run_times": {"this_property": ["Our DFT code, r²SCAN+rVV10 single point with density of states (56 atoms, 48 k-points, 448-point k-mesh for the density of states): 3.0 min on 16 vCPUs (AMD EPYC)."]}}